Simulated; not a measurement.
{"formula": "Tb(SO4)F·H2O", "space_group": "P2_1/c", "property": "phonon spectrum", "method": {"name": "harmonic phonons by finite displacements in r²SCAN", "program": "Our DFT code for the forces and phonopy 4.13 for the interpolation, with our own scripts for the force constants and sums", "known_error": "In our tests of r²SCAN on insulators without moments, the highest optical frequency at Γ, without any longitudinal shift, was typically 1.3% from the measured one (91 crystals) and the entropy at 298 K 1.2% (62), with nine in ten within about 6 and 4%, but one soft polar mode was 30% too low."}, "notes": ["The force constants are from frozen waves at 8 distinct wavevectors, on a superlattice that is at least 9 Å across.", "The LO–TO splitting is from Born charges and ε∞ found by perturbation theory in our DFT code with r²SCAN.", "The optical frequencies at Γ are without the shift of the longitudinal modes.", "On a superlattice under 10 Å across the displacements may be off by 5% or more, since it has few of the long waves on which they rest.", "The sums over the modes are given whether or not the crystal survives to each temperature, and leave out anharmonicity and thermal expansion.", "The sums also lack the part of the 4f electrons that are held in the core.", "An instability between the calculated wavevectors could be missed, as could a weak one to a uniform strain.", "The Debye temperature is that of a Debye spectrum with the same mean frequency, and can lie far from the usual one, which rests on the sound waves.", "The dispersion's lines are in the reciprocal axes of the conventional cell, and run from Γ up to the wave that doubles the primitive cell. A point with * is interpolated, which is least sure for the lowest branches, and can make a real mode imaginary. At ζ = 0 the longitudinal modes have their shift for that direction. On a superlattice under 10 Å across, a low mode with * can be off by half or more, as one was in our test of HfVGe. Only the lowest and the highest modes are listed, and … stands for the rest.", "Wavevectors q are in the reciprocal axes of the conventional cell.", "Our tests of these vibrations against measurement had no crystal with a partly filled 4f shell in the core.", "The remaining notes are on the crystal's structure and ground state.", "Tb is calculated as trivalent, with its 4f electrons held in the core, so their moment and levels are left out. Its PAW file is pslibrary's, regenerated with an added f projector that was set by agreement with VASP.", "Tb's filled 4f level can really lie above the anions' bands, and narrow the gap greatly.", "The gap in r²SCAN is usually too narrow, unless a real 4f level lies inside it."], "structure": {"cell": {"a": 4.979, "b": 7.321, "c": 12.084, "beta": 107.31}, "sites": [["Tb", "4e", 0.0277, 0.2091, 0.3117], ["H", "4e", 0.2447, 0.4953, 0.5965], ["H", "4e", 0.3412, 0.6703, 0.5425], ["S", "4e", 0.4024, 0.1412, 0.6131], ["O", "4e", 0.211, 0.6247, 0.5819], ["O", "4e", 0.2364, 0.5254, 0.103], ["O", "4e", 0.2926, 0.5989, 0.834], ["O", "4e", 0.3182, 0.2215, 0.1864], ["O", "4e", 0.3639, 0.2201, 0.4966], ["F", "4e", 0.1711, 0.5007, 0.3205]], "relaxed_in": "r²SCAN", "starting_structure": "a measured one from the Crystallography Open Database"}, "values": {"has_imaginary_modes": false, "highest_frequency_cm-1": 3713, "optical_frequencies_at_gamma_cm-1": [54, 61, 87, 89, 100, 103, 113, 113, 115, 122, 124, 124, 126, 133, 133, 138, 145, 148, 154, 165, 166, 176, 179, 185, 188, 190, 191, 192, 197, 197, 199, 201, 211, 214, 220, 224, 227, 232, 237, 248, 249, 252, 265, 266, 271, 297, 301, 307, 312, 324, 332, 349, 352, 373, 381, 402, 404, 406, 413, 447, 453, 457, 460, 463, 468, 478, 483, 504, 510, 560, 568, 594, 595, 603, 605, 605, 606, 618, 618, 625, 626, 636, 636, 636, 639, 658, 661, 662, 664, 1003, 1005, 1007, 1009, 1062, 1068, 1077, 1079, 1102, 1112, 1128, 1166, 1180, 1207, 1208, 1211, 1606, 1606, 1624, 1625, 3601, 3603, 3605, 3609, 3674, 3676, 3688, 3689], "highest_longitudinal_frequency_at_gamma_cm-1": 3713, "frequencies_at_zone_boundary_cm-1": {"q = (0, 0, 1/2)": [35, 35, 42, 42, 67, 67, 89, 89, 106, 106, 119, 119, 124, 124, 124, 124, 132, 132, 142, 142, 151, 151, 169, 169, 181, 181, 183, 183, 189, 189, 193, 193, 203, 203, 208, 208, 218, 218, 229, 229, 243, 243, 246, 246, 266, 266, 271, 271, 304, 304, 313, 313, 338, 338, 352, 352, 378, 378, 406, 406, 414, 414, 449, 449, 460, 460, 466, 466, 481, 481, 507, 507, 564, 564, 597, 597, 605, 605, 609, 609, 618, 618, 626, 626, 636, 636, 639, 639, 661, 661, 664, 664, 1005, 1005, 1008, 1008, 1065, 1065, 1079, 1079, 1120, 1120, 1173, 1173, 1203, 1203, 1213, 1213, 1607, 1607, 1624, 1624, 3603, 3603, 3607, 3607, 3675, 3675, 3691, 3691], "q = (0, 1/2, 0)": [52, 52, 66, 66, 77, 77, 95, 95, 105, 105, 114, 114, 123, 123, 125, 125, 129, 129, 152, 152, 155, 155, 162, 162, 179, 179, 190, 190, 196, 196, 199, 199, 203, 203, 213, 213, 216, 216, 220, 220, 236, 236, 247, 247, 253, 253, 268, 268, 300, 300, 312, 312, 329, 329, 367, 367, 385, 385, 399, 399, 405, 405, 454, 454, 461, 461, 468, 468, 476, 476, 505, 505, 565, 565, 600, 600, 603, 603, 607, 607, 613, 613, 627, 627, 637, 637, 645, 645, 657, 657, 676, 676, 1004, 1004, 1007, 1007, 1064, 1064, 1082, 1082, 1106, 1106, 1138, 1138, 1208, 1208, 1235, 1235, 1607, 1607, 1624, 1624, 3601, 3601, 3609, 3609, 3676, 3676, 3702, 3702], "q = (0, 1/2, 1/2)": [62, 62, 68, 68, 72, 72, 88, 88, 107, 107, 118, 118, 118, 118, 123, 123, 137, 137, 145, 145, 159, 159, 162, 162, 181, 181, 184, 184, 194, 194, 199, 199, 203, 203, 211, 211, 218, 218, 222, 222, 241, 241, 242, 242, 256, 256, 266, 266, 304, 304, 311, 311, 330, 330, 368, 368, 387, 387, 393, 393, 409, 409, 457, 457, 457, 457, 470, 470, 474, 474, 505, 505, 564, 564, 600, 600, 603, 603, 606, 606, 614, 614, 627, 627, 637, 637, 645, 645, 657, 657, 675, 675, 1004, 1004, 1007, 1007, 1065, 1065, 1076, 1076, 1120, 1120, 1131, 1131, 1207, 1207, 1236, 1236, 1607, 1607, 1624, 1624, 3601, 3601, 3609, 3609, 3676, 3676, 3701, 3701], "q = (1/2, 0, 0)": [63, 65, 74, 82, 84, 87, 88, 104, 106, 109, 115, 121, 122, 129, 130, 134, 136, 145, 147, 147, 152, 154, 155, 164, 167, 171, 179, 183, 184, 185, 194, 195, 195, 204, 211, 219, 221, 222, 222, 233, 233, 235, 242, 245, 245, 246, 274, 277, 298, 300, 303, 308, 328, 338, 346, 346, 368, 369, 404, 410, 410, 422, 447, 447, 458, 459, 466, 472, 474, 474, 514, 514, 559, 565, 573, 576, 603, 603, 604, 609, 622, 626, 632, 635, 635, 636, 643, 643, 661, 663, 664, 666, 1007, 1009, 1010, 1010, 1074, 1074, 1076, 1096, 1112, 1122, 1141, 1148, 1184, 1200, 1201, 1217, 1608, 1608, 1631, 1632, 3609, 3612, 3612, 3612, 3675, 3676, 3685, 3685], "q = (1/2, 1/2, 0)": [64, 64, 83, 83, 92, 92, 102, 102, 112, 112, 114, 114, 125, 125, 130, 130, 141, 141, 151, 151, 153, 153, 166, 166, 173, 173, 184, 184, 188, 188, 192, 192, 204, 204, 210, 210, 222, 222, 231, 231, 233, 233, 243, 243, 255, 255, 261, 261, 298, 298, 301, 301, 331, 331, 358, 358, 377, 377, 390, 390, 411, 411, 446, 446, 456, 456, 467, 467, 478, 478, 510, 510, 563, 563, 573, 573, 603, 603, 608, 608, 619, 619, 629, 629, 637, 637, 644, 644, 664, 664, 678, 678, 1008, 1008, 1010, 1010, 1073, 1073, 1099, 1099, 1108, 1108, 1138, 1138, 1193, 1193, 1212, 1212, 1607, 1607, 1632, 1632, 3610, 3610, 3612, 3612, 3676, 3676, 3687, 3687], "q = (1/2, 0, 1/2)": [68, 68, 78, 78, 83, 83, 94, 94, 113, 113, 116, 116, 127, 127, 132, 132, 139, 139, 144, 144, 152, 152, 160, 160, 168, 168, 181, 181, 186, 186, 193, 193, 201, 201, 214, 214, 219, 219, 230, 230, 234, 234, 244, 244, 246, 246, 275, 275, 300, 300, 306, 306, 330, 330, 346, 346, 369, 369, 405, 405, 417, 417, 447, 447, 458, 458, 468, 468, 475, 475, 514, 514, 561, 561, 575, 575, 603, 603, 607, 607, 624, 624, 633, 633, 635, 635, 643, 643, 663, 663, 664, 664, 1008, 1008, 1010, 1010, 1072, 1072, 1092, 1092, 1111, 1111, 1147, 1147, 1189, 1189, 1212, 1212, 1608, 1608, 1632, 1632, 3609, 3609, 3613, 3613, 3676, 3676, 3685, 3685], "q = (1/2, 1/2, 1/2)": [69, 69, 85, 85, 92, 92, 96, 96, 112, 112, 115, 115, 125, 125, 130, 130, 145, 145, 145, 145, 158, 158, 162, 162, 170, 170, 186, 186, 189, 189, 195, 195, 202, 202, 209, 209, 223, 223, 229, 229, 235, 235, 244, 244, 255, 255, 261, 261, 300, 300, 302, 302, 329, 329, 357, 357, 378, 378, 390, 390, 410, 410, 446, 446, 456, 456, 467, 467, 478, 478, 510, 510, 563, 563, 572, 572, 604, 604, 607, 607, 619, 619, 628, 628, 638, 638, 643, 643, 664, 664, 677, 677, 1008, 1008, 1010, 1010, 1077, 1077, 1086, 1086, 1127, 1127, 1128, 1128, 1194, 1194, 1211, 1211, 1608, 1608, 1632, 1632, 3611, 3611, 3612, 3612, 3676, 3676, 3686, 3686]}, "dispersion_cm-1": {"(ζ, 0, 0)": {"ζ = 0": [0, 0, 0, 54, 61, 87, 89, 100, 103, 113, 113, 115, 124, 124, 124, 126, 133, "…", 3611, 3674, 3676, 3688, 3689], "ζ = 1/4*": [44, 54, 61, 69, 75, 78, 89, 101, 107, 111, 111, 114, 124, 125, 130, 133, "…", 3612, 3675, 3676, 3687, 3687], "ζ = 1/2": [63, 65, 74, 82, 84, 87, 88, 104, 106, 109, 115, 121, 122, 129, 130, "…", 3612, 3675, 3676, 3685, 3685]}, "(0, ζ, 0)": {"ζ = 0": [0, 0, 0, 54, 61, 87, 89, 100, 103, 113, 113, 115, 122, 124, 126, 129, 133, "…", 3609, 3674, 3676, 3689, 3713], "ζ = 1/4*": [27, 34, 54, 65, 71, 85, 86, 94, 106, 107, 113, 116, 118, 123, 128, "…", 3609, 3675, 3676, 3693, 3710], "ζ = 1/2": [52, 52, 66, 66, 77, 77, 95, 95, 105, 105, 114, 114, 123, 123, 125, 125, 129, 129, 152, 152, 155, 155, 162, 162, 179, 179, 190, 190, 196, 196, "…", 1624, 1624, 3601, 3601, 3609, 3609, 3676, 3676, 3702, 3702]}, "(0, 0, ζ)": {"ζ = 0": [0, 0, 0, 54, 61, 87, 89, 100, 103, 113, 113, 115, 124, 124, 124, 126, 133, "…", 3609, 3674, 3676, 3688, 3692], "ζ = 1/4*": [19, 21, 34, 50, 55, 86, 87, 99, 102, 109, 111, 120, 124, 124, 124, "…", 3609, 3674, 3676, 3689, 3692], "ζ = 1/2": [35, 35, 42, 42, 67, 67, 89, 89, 106, 106, 119, 119, 124, 124, 124, 124, 132, 132, 142, 142, 151, 151, 169, 169, 181, 181, 183, 183, 189, 189, "…", 1624, 1624, 3603, 3603, 3607, 3607, 3675, 3675, 3691, 3691]}}, "density_of_states": {"bin_width_cm-1": 200, "percent_of_modes": [27, 22, 14, 13, 0, 11, 2, 0, 3, 0, 0, 0, 0, 0, 0, 0, 0, 0, 7]}, "mean_frequency_cm-1": 695, "mean_frequency_by_element_cm-1": {"Tb": 133, "H": 1669, "S": 697, "O": 498, "F": 291}, "debye_temperature_of_the_mean_frequency_K": 1334, "widest_gap_cm-1": 1969, "branch_groups": [{"branches": 48, "range_cm-1": [0, 280], "kinetic_energy_percent": {"O": 55, "Tb": 23, "F": 10}}, {"branches": 14, "range_cm-1": [296, 436], "kinetic_energy_percent": {"F": 48, "O": 31, "H": 14}}, {"branches": 8, "range_cm-1": [445, 486], "kinetic_energy_percent": {"O": 93}}, {"branches": 2, "range_cm-1": [504, 514], "kinetic_energy_percent": {"H": 78, "O": 18}}, {"branches": 16, "range_cm-1": [558, 645], "kinetic_energy_percent": {"O": 48, "H": 37, "S": 14}}, {"branches": 4, "range_cm-1": [656, 680], "kinetic_energy_percent": {"O": 51, "H": 35, "S": 13}}, {"branches": 4, "range_cm-1": [1003, 1011], "kinetic_energy_percent": {"O": 94}}, {"branches": 12, "range_cm-1": [1062, 1248], "kinetic_energy_percent": {"O": 58, "S": 41}}, {"branches": 2, "range_cm-1": [1606, 1612], "kinetic_energy_percent": {"H": 92}}, {"branches": 2, "range_cm-1": [1624, 1632], "kinetic_energy_percent": {"H": 92}}, {"branches": 4, "range_cm-1": [3601, 3618], "kinetic_energy_percent": {"H": 96}}, {"branches": 2, "range_cm-1": [3674, 3676], "kinetic_energy_percent": {"H": 93}}, {"branches": 2, "range_cm-1": [3685, 3713], "kinetic_energy_percent": {"H": 93}}], "zero_point_energy_meV_per_atom": 129.3, "vibrational_free_energy_meV_per_atom": {"50 K": 129, "100 K": 128, "200 K": 120, "298 K": 105, "600 K": 32, "1000 K": -114}, "vibrational_entropy_J_per_K_mol_atoms": {"50 K": 1.2, "100 K": 4.5, "200 K": 11.1, "298 K": 16.7, "600 K": 29.3, "1000 K": 40.2}, "isochoric_heat_capacity_J_per_K_mol_atoms": {"50 K": 2.7, "100 K": 7.0, "200 K": 12.4, "298 K": 15.6, "600 K": 20.1, "1000 K": 22.1}, "isochoric_specific_heat_at_298_K_J_per_g_K": 0.535, "mean_on_site_force_constant_N_per_m": {"Tb": 239, "H": 281, "S": 1254, "O": 420, "F": 106}, "rms_displacement_along_one_axis_at_298_K_Å": {"Tb": 0.078, "H": 0.196, "S": 0.074, "O": 0.107, "F": 0.099}, "rms_displacement_along_one_axis_at_0_K_Å": {"Tb": 0.033, "H": 0.154, "S": 0.04, "O": 0.063, "F": 0.06}, "rms_displacement_by_axis_at_298_K_Å": {"Tb": {"a": 0.083, "b": 0.072, "c": 0.076}, "H": {"a": 0.189, "b": 0.153, "c": 0.209}, "S": {"a": 0.073, "b": 0.073, "c": 0.075}, "O": {"a": 0.106, "b": 0.099, "c": 0.107}, "F": {"a": 0.108, "b": 0.088, "c": 0.104}}}, "ground_state": {"method": "r²SCAN", "program": "our DFT code", "energy_above_hull_meV_per_atom": 0, "magnetic_order_without_4f_moments": "none"}, "notes_on_the_results": {"notes": ["The zone's boundary is listed only where a wave doubles the cell. The softest mode there has 59% of its kinetic energy on Tb and 24% on O, and moves the atoms mostly along b."]}, "run_times": {"this_property": ["Our DFT code, r²SCAN single point, 274 runs: from 6 s (40 atoms, 32 k-points) to 99 s (80 atoms, 16 k-points) on 16 vCPUs, summing to 2.3 h.", "Our DFT code, r²SCAN DFPT permittivity and Born charges with their ground state (40 atoms, 30 k-points): 4.3 min on 16 vCPUs (Intel Xeon).", "phonopy, phonon spectrum and thermal properties from given force constants (40 atoms): 12 s on 4 vCPUs (AMD EPYC).", "phonopy, phonon density of states from given force constants (40 atoms): 5 s on 4 vCPUs (AMD EPYC).", "phonopy, phonon dispersion from given force constants (40 atoms): 2 s on 4 vCPUs (AMD EPYC).", "Together these used 38 vCPU-hours."]}}